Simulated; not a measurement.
{"series": "Films of CoSi (B20) with diffuse faces", "what_changes": "the face and the current's direction", "about": "These values are gathered from the members' own records, and the series may have further members that aren't given here. A pair of members is compared in the methods that have both. The methods disagree on it if two put it in opposite orders, each by more than any stated margin, and it's otherwise too close to tell if one is within that margin. Signs are counted likewise. A percentage is null where the mean size is within the margin. Agreement between methods doesn't show that they're right.", "quantities": [{"quantity": "the resistivity at 10 nm and 295 K, in µΩ cm", "methods_and_checks": ["Plane-wave PAW DFT, on perfect crystals, each at its functional's own 0 K lattice. Each film or square line is a flawless single crystal at 295 K, with the bulk's bands, and with walls that are assumed to scatter every electron diffusely. Grain boundaries, liners, surface states and confinement are left out, so the narrowest widths only show that model's limit. It's solved in the relaxation-time approximation, in which each state takes the transport time of the nearest patch of the Fermi surface in the bulk's full Boltzmann solution for scattering by phonons. A mean is over 192 evenly spread orientations, as for long grains in series. This model passed its lab check on elemental metals' films. With diffuse faces the main method differed from 16 measured rises in resistivity of thin single-crystal films, of 6 elemental metals and nearly all from one laboratory, by 39% on average (12 too low), where our limit for passing is 50%, and gave about half of the one magnet's. It differed from 12 less certain values by a factor of 1.5 on average. An earlier study of this model missed a stricter limit on more films. Lines are unchecked. No compound has a firm check. The indices count a conventional cell whose a, b and c are 4.38, 4.38 and 4.38 Å. Crystals of this chiral structure can have topological surface states that conduct, which this model lacks, so its narrow films and lines may be far too resistive."], "members": [{"member": "(001), with the current along [100]", "r²SCAN": 162.0, "PBEsol": 142.0, "RPBE": 152.0}, {"member": "(001), with the current at right angles to [100]", "r²SCAN": 161.0, "PBEsol": 142.0, "RPBE": 152.0}, {"member": "(110), with the current along [001]", "r²SCAN": 147.0, "PBEsol": 129.0, "RPBE": 138.0}, {"member": "(110), with the current at right angles to [001]", "r²SCAN": 136.0, "PBEsol": 119.0, "RPBE": 126.0}, {"member": "(111), with the current along [10-1]", "r²SCAN": 151.0, "PBEsol": 133.0, "RPBE": 141.0}, {"member": "(111), with the current at right angles to [10-1]", "r²SCAN": 151.0, "PBEsol": 133.0, "RPBE": 141.0}], "agreement": {"margin": 1.0, "all methods": {"on_each_member's_sign": {"agree": 6, "disagree": 0}, "on_each_pair's_order": {"agree": 13, "disagree": 0, "too_close_to_tell": 2}}, "PBEsol against r²SCAN": {"on_each_member's_sign": {"agree": 6, "disagree": 0}, "on_each_pair's_order": {"agree": 13, "disagree": 0, "too_close_to_tell": 2}, "mean_difference": -18.3, "mean_absolute_difference_as_percent_of_the_mean_size": 12.1, "mean_absolute_difference_in_changes_between_members_as_percent_of_their_mean_size": 10.5}, "RPBE against r²SCAN": {"on_each_member's_sign": {"agree": 6, "disagree": 0}, "on_each_pair's_order": {"agree": 13, "disagree": 0, "too_close_to_tell": 2}, "mean_difference": -9.67, "mean_absolute_difference_as_percent_of_the_mean_size": 6.4, "mean_absolute_difference_in_changes_between_members_as_percent_of_their_mean_size": 4.7}}}]}